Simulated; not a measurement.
{"formula": "Cu2Ag8In", "space_group": "C2/m", "property": "electric field gradients and quadrupole couplings", "method": {"name": "r²SCAN", "program": "dft", "known_error": "In our tests on 74 crystals, 83 quadrupole couplings of various elements lay typically 10% from the measured ones, and within 25% four times in five, though small ones can be far off."}, "notes": ["Spin–orbit coupling is left out, which can move the gradients at and beside In. In our tests it moved some heavy elements' by next to nothing, and Bi's in Bi₂Se₃ by over half."], "caution": "Some of these results are doubtful; see the notes after them.", "structure": {"cell": {"a": 14.48, "b": 4.091, "c": 6.457, "beta": 106.5}, "sites": [["Cu", "4i", 0.2723, 0, 0.3661], ["Ag", "4i", 0.1004, 0, 0.4664], ["Ag", "4i", 0.1844, 0, 0.9186], ["Ag", "4i", 0.3542, 0, 0.7937], ["Ag", "4i", 0.4504, 0, 0.2755], ["In", "2a", 0, 0, 0]], "relaxed_in": "r²SCAN", "starting_structure": "a calculated one from the Alexandria database"}, "values": {"sites": null}, "ground_state": {"method": "r²SCAN", "program": "dft", "energy_above_hull_meV_per_atom": 69, "magnetic_order": "none"}, "notes_on_the_results": {"notes": ["The gradients are for atoms at rest. Vzz is the tensor's principal value of largest size, in 10²¹ V/m², and η its asymmetry. C_Q is the size of eQVzz/h, for ⁶³Cu, which has spin 3/2 and Q = −220 mb (Stone, IAEA, INDC(NDS)-0833, 2021). A site's number counts its element's sites in the structure's order. None is given as a value, since a gradient at Cu didn't settle.", "The gradient at Cu didn't settle, since its Vzz of about −0.13 changes by 0.12 on a coarser mesh of k-points.", "Vzz at other sites: Ag1 −1.45, Ag2 +0.60, Ag3 −1.83, Ag4 −1.20, In −3.10.", "At another element's site that isn't called unsure, a coarser mesh of k-points may change the gradient by up to a quarter, or by 0.04 × 10²¹ V/m² where it is small."]}, "run_times": {"this_property": ["r²SCAN single point with electric field gradients, 2 runs (11 atoms): 15 s (540 k-points) and 46 s (1,152 k-points) on 16 vCPUs."]}}